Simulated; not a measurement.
{"formula": "Ni6ZnSb", "space_group": "P-6m2", "property": "Mössbauer parameters", "of": {"nucleus": "121Sb"}, "method": {"name": "r²SCAN", "program": "dft", "known_error": "In our tests its isomer shifts missed 16 measured ones by 0.5 mm/s on average, and its quadrupole couplings missed 83 measured ones of various elements, three of them Sb's, by 10% in the median."}, "notes": ["The parameters are for atoms at rest. Velocities are for the γ ray of 37.13 keV. The coupling is eQVzz, for the ground level's tabulated quadrupole moment Q of −543 mb (Stone, IAEA, INDC(NDS)-0833, 2021).", "The hyperfine field rests on the calculated magnetic order, leaves out its orbital and dipolar parts, and isn't given as a value. At Sb in Pd₂MnSb it was 15% too large (Phys. Rev. C 13, OSTI 7362589).", "The isomer shift is against InSb, from the density at the nucleus by a straight line that is fitted to the measured shifts of 16 sites. In our tests that line put InSb itself at +0.47 mm/s, and not at zero. How well it ranks similar crystals hasn't been tested.", "Spin–orbit coupling is left out, which can move the gradients at and beside Sb. In our tests it moved some heavy elements' by next to nothing, and Bi's in Bi₂Se₃ by over half.", "The gradients are those of the magnetic state, whose order, uneven filling of the orbitals or slight distortion can give a site a gradient or an asymmetry that the structure's symmetry forbids."], "caution": "The crystal's structure or ground state is in some doubt; see the notes after the results.", "values": {"sites": {"Sb": {"isomer_shift_mm_per_s": 3.43, "quadrupole_coupling_mm_per_s": 1.06, "Vzz_1e21_V_per_m2": -2.42, "asymmetry": 0.32, "Vzz_axis": "along c", "contact_hyperfine_field_T": null}}}, "structure": {"cell": {"a": 5.14, "c": 4.123}, "sites": [["Ni", "3j", 0.5075, 0.4925, 0], ["Ni", "3k", 0.8315, 0.1685, 0.5], ["Zn", "1a", 0, 0, 0], ["Sb", "1d", "1/3", "2/3", 0.5]], "relaxed_in": "r²SCAN", "starting_structure": "a calculated one from the Open Quantum Materials Database"}, "ground_state": {"method": "r²SCAN", "program": "dft", "energy_above_hull_meV_per_atom": 24, "magnetic_order": "antiferromagnetic", "kind_of_order_is_decided_in_this_method": false}, "notes_on_the_results": {"notes": ["At Sb the calculation gives a contact hyperfine field of size 5.8 T.", "By Löwdin's projections, Sb's valence shell holds 1.58 s and 3.69 p electrons, of which the p orbital along the axis of Vzz holds 1.26 electrons, and the two across it 1.21 each on average. These counts move charge from anions to cations, so they compare only between sites with like neighbours, and to about 0.03 electron. In our tests an imbalance of under 0.2 electron followed the gradient poorly. In a few test crystals an s electron was worth about −19 mm/s of shift, and a p electron +1.", "The remaining notes are on the crystal's structure and ground state.", "The magnetic order is undecided, since the lowest states are too close to rank with confidence. DFT often gives a metal weak moments that the real one lacks, so this one's may not be real."]}, "run_times": {"this_property": ["r²SCAN single point with electric field gradients, 2 runs (16 atoms, spin-polarised): 74 s (448 k-points) and 2.3 min (990 k-points) on 16 vCPUs (AMD EPYC).", "r²SCAN single point (16 atoms, 600 k-points, spin-polarised): 1.7 min on 16 vCPUs (AMD EPYC).", "Together these used 85 vCPU-minutes."]}}